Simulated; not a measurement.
{"formula": "Mn2ZnGa2", "space_group": "C2/m", "property": "relaxed structure and formation energy", "method": {"name": "r²SCAN", "program": "dft", "known_error": "On magnetic metals in our tests, it missed measured formation enthalpies by 0.08 eV per atom and volumes by 2% on average. Its competing phases and elements may have used any of our builds. Put on one zero, their energies agreed within 0.13 meV per atom in nine of ten, but about one magnetic run in fifty ended in another state."}, "notes": ["A learned potential took the relaxation's first steps, and DFT finished it. No distortion of lower symmetry was looked for, except any that an order of spins or orbitals brings, so the crystal may be unstable against one.", "The hull is built from a list of measured and predicted phases of these elements, in the same method. Most of those were relaxed by a learned potential and then loosely by DFT, which in a few left the potential's cell as it was.", "In our tests the cohesive energies of 22 transition metals missed by 0.4 eV per atom on average, and a compound carries its elements' errors in proportion.", "The states at the Fermi level are averaged over about 0.1 eV.", "The formation energy is relative to antiferromagnetic δ-Mn (lower in r²SCAN than its usual form), hcp Zn and α-Ga.", "Our list of phases has no other structure of this formula, so none was compared.", "r²SCAN can give a metal moments that are too large, or that the real one lacks, and can choose the wrong order.", "r²SCAN's large moments on Mn made several metals' volumes over 5% too large in our tests."], "values": {"formation_energy_eV_per_atom": -0.047, "energy_above_hull_meV_per_atom": 145, "cohesive_energy_eV_per_atom": 2.77, "band_gap_eV": 0.0, "states_at_fermi_level_per_eV_per_atom": 0.44, "unenhanced_sommerfeld_coefficient_mJ_per_K2_per_mol_of_atoms": 1.03, "density_g_per_cm3": 6.7, "volume_Å3_per_atom": 15.61, "magnetic_order": "antiferromagnetic", "kind_of_order_is_decided_in_this_method": true, "net_moment_μB_per_formula_unit": 0.0, "dimensions_of_bonding": 3, "is_polar": false, "nearest_neighbours_Å": {"Zn–Ga": 2.48, "Mn–Mn": 2.65}, "neighbours": {"Mn": "8 Mn (2 at 2.65, 2 at 2.70 and 4 at 2.82 Å) and 4 Ga (2 at 2.68, 1 at 2.69 and 1 at 2.79 Å) [cuboctahedron]", "Zn": "6 Ga (2 at 2.48 and 4 at 3.06 Å, the nearest two 180° apart) and 4 Zn at 2.82 Å", "Ga": "3 Zn (1 at 2.48 and 2 at 3.06 Å), 4 Mn (2 at 2.68, 1 at 2.69 and 1 at 2.79 Å) and 4 Ga at 2.82 Å"}, "lowest_mixture_of_other_formulas": [{"formula": "MnGa", "space_group": "P4/mmm", "share_of_atoms": 0.6, "formation_energy_eV_per_atom": -0.236, "structure_is_from": "the Materials Project"}, {"formula": "MnZn2Ga", "space_group": "P4/mmm", "share_of_atoms": 0.4, "formation_energy_eV_per_atom": -0.127, "structure_is_from": "Alexandria"}], "energy_above_that_mixture_meV_per_atom": 145}, "structure": {"cell": {"a": 4.056, "b": 3.915, "c": 9.83, "beta": 91.05}, "sites": [["Mn", "4i", 0.2465, 0, 0.4093], ["Zn", "2a", 0, 0, 0], ["Ga", "4i", 0.2783, 0, 0.7774]], "relaxed_in": "r²SCAN", "before_relaxation": {"source": "a calculated one from the Alexandria database", "space_group": "C2/m", "cell": {"a": 3.864, "b": 3.849, "c": 9.485, "beta": 90.54}, "sites": [["Mn", "4i", 0.2488, 0, 0.432], ["Zn", "2a", 0, 0, 0], ["Ga", "4i", 0.2654, 0, 0.7525]]}}, "run_times": {"relaxation_and_ground_state": ["The learned potential PET-OMat, first guess at the structure, which DFT may not use (5 atoms): 8 s on 4 vCPUs (AMD EPYC).", "r²SCAN single point, 11 runs (5 atoms): from 11 s (120 k-points, spin-polarised) to 32 s (400 k-points, spin-polarised, light settings) on 4 vCPUs (Intel Xeon), summing to 3.9 min.", "r²SCAN single point, 26 runs (spin-polarised): from 5 s (10 atoms, 243 k-points, light settings) to 26 s (20 atoms, 128 k-points, light settings) on 16 vCPUs, summing to 4.2 min.", "r²SCAN relaxation, 9 runs (spin-polarised): from 13 s (10 atoms, 242 k-points, 5 steps) to 57 s (5 atoms, 588 k-points, 16 steps) on 16 vCPUs, summing to 3.9 min.", "r²SCAN single point with band energies (10 atoms, 648 k-points, bands at 375 k-points, spin-polarised): 29 s on 16 vCPUs (AMD EPYC).", "Together these used 2.5 vCPU-hours."]}}